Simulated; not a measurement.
{"formula": "TmYO2(CN2)", "space_group": "P3m1", "property": "refractive index and optical absorption", "method": {"name": "r²SCAN by independent particles, moved to HSE06's gap, without excitons, local fields, phonons or spin–orbit coupling", "program": "our DFT code", "known_error": "We have no test with 4f electrons held in the core, and in our tests on 54 other crystals with direct gaps over 1.2 eV, it missed the refractive index measured below the gap by 3% on average."}, "notes": ["Local fields, which are strong in a molecule or a molecular ion, would lower the index most along its bonds, and can halve the birefringence, though they hardly changed a carbonate's. The 4f electrons of Tm are held in the core, so every transition from or to them is missing, and the real crystal can absorb light below these onsets.", "The remaining notes are on the crystal's structure and ground state.", "Tm is calculated as trivalent, with its 4f electrons held in the core, so their moment and levels are left out. Its PAW file is pslibrary's, regenerated with an added f projector that was set by agreement with VASP.", "Tm's empty 4f level may really lie below the conduction band, and narrow the gap.", "The gap in r²SCAN is usually too narrow, unless a real 4f level lies inside it."], "structure": {"cell": {"a": 3.668, "c": 8.132}, "sites": [["Tm", "1a", 0, 0, 0], ["Y", "1b", "1/3", "2/3", 0.3532], ["C", "1c", "2/3", "1/3", 0.678], ["O", "1a", 0, 0, 0.2751], ["O", "1b", "1/3", "2/3", 0.0696], ["N", "1c", "2/3", "1/3", 0.5269], ["N", "1c", "2/3", "1/3", 0.8286]], "relaxed_in": "r²SCAN", "starting_structure": "a calculated one from the Open Quantum Materials Database"}, "values": {"refractive_index_at_long_wavelengths": 1.94, "electronic_permittivity": 3.78, "refractive_index_at_589_nm": 1.98, "refractive_index_at_589_nm_by_polarisation": {"across c": 1.85, "along c": 2.21}, "birefringence_at_long_wavelengths": 0.329, "birefringence_at_589_nm": 0.359, "abbe_number": 39, "onset_of_direct_absorption_at_1_per_μm_eV": 6.02, "onset_above_band_gap_eV": 0.78, "onset_of_direct_absorption_at_10_per_μm_eV": 6.32, "direct_absorption_at_589_nm_per_μm": 0, "efficiency_of_an_ideal_solar_cell_0.5_μm_thick_by_direct_absorption_percent": 0.0}, "ground_state": {"method": "r²SCAN", "program": "our DFT code", "energy_above_hull_meV_per_atom": 3, "magnetic_order_without_4f_moments": "none"}, "notes_on_the_results": {"notes": ["Every transition is moved up by 0.83 eV, which makes the least direct gap 5.25 eV, as in HSE06. That is also its band gap, to within 0.02 eV.", "The transition across r²SCAN's least direct gap, at Γ, is forbidden or nearly so: its Kane energy 2|p|²/m is under 0.01 eV. The first transition at that point whose mean Kane energy is 1 eV or more lies 0.77 eV higher.", "Direct absorption that is under 1 per μm, but can still matter in a thick piece, begins at the least direct gap of 5.25 eV.", "Some polarisation reaches 1 per μm at 5.98 eV, and at 6.15 eV all of them do, a spread of 0.17 eV. By axis, it is first reached at 6.15 eV across c and 5.98 eV along c.", "Up to 12 eV, the mean ε₂, smoothed by 0.1 eV, has peaks of 7.0 at 7.5 eV, 6.3 at 8.6 eV and 4.3 at 9.6 eV.", "The onsets share the error of HSE06's gap. In our tests on crystals other than halides to which it gave 4 to 6 eV, HSE06 missed 14 measured band gaps by 0.4 eV on average, nearly always too narrow, and 28 edges of absorption by as much, either way."]}, "run_times": {"this_property": ["Our DFT code, HSE06 single point with band energies (7 atoms, 75 k-points, bands at 5 k-points): 35 s on 16 vCPUs (Intel Xeon).", "Our DFT code, r²SCAN single point with independent-particle optics (7 atoms, 243 k-points, 56 bands, k·p interpolation between the k-points): 31 s on 4 vCPUs (Intel Xeon).", "Our DFT code, r²SCAN single point with independent-particle optics (7 atoms, 243 k-points, 1 k-point for the optics, 23 empty bands): 12 s on 4 vCPUs (Intel Xeon).", "Together these used 12 vCPU-minutes."]}}